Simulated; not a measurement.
{"formula": "MgPd3Au2", "space_group": "P-62m", "property": "optical response and colour of a metal", "method": {"name": "r²SCAN", "program": "dft", "known_error": "In our tests on 21 metals, its reflectance near 633 nm missed the measured one by 4 percentage points in the median, but by 19 to 28 in copper, TiN and AuAl₂, and in an earlier test by 38 in VN."}, "notes": ["The spectrum is that of independent particles, without local fields or spin–orbit coupling. The free electrons' damping isn't calculated, but taken as 0.1 eV. The transitions between bands are smeared by 0.1 eV, and their lifetimes, which would smooth peaks and dips, are left out.", "A reflectance is a flat surface's at normal incidence, and the colour is that of its mirror reflection in daylight. They and ε are means over polarisations. The film is free-standing and has that mean ε, and the sunlight is AM1.5G. The sphere is far smaller than the wavelength, and a value for a range is a mean over photon energy.", "r²SCAN puts the filled d bands of Au too high, so any transitions from them begin too low, in a true metal by some tenths of an eV.", "The lowest plasmon is taken as the first energy at which ε₁ rises through zero with an ε₂ under 2, or under 5 if that zero is sharp."], "values": {"unscreened_plasma_energy_of_free_electrons_eV": 5.59, "least_unscreened_plasma_energy_over_polarisations_eV": 5.41, "polarisation_of_plasmon_and_onset": "none, as they are those of the mean ε", "lowest_plasmon_eV": null, "interband_onset_eV": null, "reflectance_percent": {"450 nm": 55, "550 nm": 56, "633 nm": 57, "650 nm": 58}, "permittivity_at_633_nm": {"ε1": -6.1, "ε2": 17}, "interband_ε2": {"0.5 eV": 46, "0.75 eV": 43, "1 eV": 31, "1.25 eV": 22, "1.5 eV": 19, "2 eV": 16, "3 eV": 11, "5 eV": 4.6}, "plasmonic_quality_−ε1/ε2_at_633_nm": 0.36, "colour_CIELAB": {"L*": 80, "a*": 1, "b*": 1, "C*": 2}, "sunlight_absorbed_by_an_opaque_piece_percent": 35, "daylight_through_a_10_nm_film_percent": 28, "width_of_hyperbolic_range_eV": 0.0, "absorption_of_a_small_sphere_in_water_um2_per_um3": {"400 to 700 nm": 18, "700 to 1350 nm": 5.8}, "mean_interband_ε2_from_800_to_2500_nm": 31}, "structure": {"cell": {"a": 4.918, "c": 4.581}, "sites": [["Mg", "1a", 0, 0, 0], ["Pd", "3g", 0.3367, 0, 0.5], ["Au", "2c", "1/3", "2/3", 0]], "relaxed_in": "r²SCAN", "starting_structure": "a calculated one, made by putting other elements into a structure from the Materials Project or the Crystallography Open Database and relaxing it with the learned potential PET-OMat"}, "ground_state": {"method": "r²SCAN", "program": "dft", "energy_above_hull_meV_per_atom": 53, "magnetic_order": "none"}, "notes_on_the_results": {"notes": ["The free electrons' plasma energy is 5.59 eV (5.7 across c and 5.4 along c). The mean ε₁ first rises through zero at 6.44 eV, but with an ε₂ of 3.2 that is too damped to count as a plasmon. With such a loss a zero counts only if its width is under a fifth of its energy, and this one's width is more than that energy. The mean ε has no plasmon up to 24 eV.", "The mean ε₂ of the transitions between bands is already over 1 at 0.3 eV, the lowest energy that is looked at, so no onset is given.", "At 633 nm, by axis, ε is −2.6 + 14i across c and −13 + 22i along c. Depending on the polarisation, it reflects 52% across c and 68% along c, a contrast of 16 points.", "The absorption of a small sphere of it in water has no strong, clear peak between 0.5 and 5 eV, but rises to 102 μm² per μm³ by 5 eV. The sphere's plasmon needs ε₁ near −3.5 and a small ε₂.", "From 6.10 eV to 6.53 eV, ε₁ is negative for one polarisation and positive for another. But to count as hyperbolic it has to be larger in size than ε₂ in both, and no such range is 0.05 eV wide. Within that stretch it comes nearest at 6.32 eV, where ε is −0.22 + 3.3i across c and 0.20 + 2.9i along c.", "The remaining notes are on the crystal's structure and ground state.", "The crystal lies 53 meV per atom above another structure of this formula, one built by analogy with a form of Pd₃Au₂Cd, in space group Cmmm."]}, "run_times": {"this_property": ["r²SCAN single point with independent-particle optics (6 atoms, 810 k-points, 99 bands, k·p interpolation between the k-points): 71 s on 4 vCPUs (AMD EPYC)."]}}